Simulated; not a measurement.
{"formula": "SrCu(SeO4)2", "space_group": "P-1", "property": "Bader charges", "method": {"name": "r²SCAN+U (U = 3 eV on Cu), with Bader's analysis of the density", "program": "our DFT code", "known_error": "In our tests on over 100 crystals, our DFT code's and VASP's mean charges of an element differed by 0.01 e in the median, and by about 0.3 e at most, in perchlorates, where our DFT code's match a calculation with all the electrons."}, "notes": ["Sites are numbered by element in the order of the structure's list, and are given only where an element's atoms differ by 0.05 e or more.", "A Bader charge is not an oxidation state: in a salt it's usually smaller, and in an alloy it also counts how the atoms share the space.", "Our own script averages the atoms' charges, and gives any maximum of the density on a bond between two like atoms of a non-metal or metalloid to those atoms.", "The remaining notes are on the crystal's structure and ground state.", "In our tests on ten oxides and oxychlorides of divalent Cu, the gap in r²SCAN with a U missed measured ones by 0.4 eV on average, and was from 1.0 too narrow to 0.4 too wide.", "r²SCAN+U can choose the wrong magnetic order, or give one to a crystal that really has none.", "With a U, an order of the d orbitals can distort a crystal far more than it really does."], "caution": "The crystal's structure or ground state is in some doubt; see the notes after the results.", "structure": {"cell": {"a": 4.882, "b": 4.914, "c": 7.76, "alpha": 75.28, "beta": 71.75, "gamma": 61.65}, "sites": [["Sr", "1a", 0, 0, 0], ["Cu", "1h", 0.5, 0.5, 0.5], ["Se", "2i", 0.2258, 0.2578, 0.2659], ["O", "2i", 0.1184, 0.4473, 0.6616], ["O", "2i", 0.2023, 0.9249, 0.3144], ["O", "2i", 0.3098, 0.3318, 0.0408], ["O", "2i", 0.4706, 0.7606, 0.6707]], "relaxed_in": "r²SCAN+U (U = 3 eV on Cu)", "starting_structure": "a calculated one from the Alexandria database"}, "values": {"mean_charges_e": {"Sr": 1.72, "Cu": 1.37, "Se": 2.93, "O": -1.12}, "charges_of_unlike_sites_e": {"O1": -1.1, "O2": -1.11, "O3": -1.17, "O4": -1.1}, "mean_basin_volumes_Å3": {"Sr": 17.7, "Cu": 9.1, "Se": 8.1, "O": 13.9}}, "ground_state": {"method": "r²SCAN+U", "program": "our DFT code", "energy_above_hull_meV_per_atom": 64, "magnetic_order": "ferromagnetic", "kind_of_order_is_decided_in_this_method": false}, "notes_on_the_results": {"notes": ["The remaining notes are on the crystal's structure and ground state.", "The crystal's relaxation began in space group R-3 with 12 atoms in the primitive cell, and didn't keep that symmetry.", "The magnetic order is undecided, since the lowest states are too close to rank with confidence.", "The gap depends on the order: in r²SCAN+U and on the same k-points, another state, with opposed spins and no net moment, has a gap that is 0.13 eV wider."]}, "run_times": {"this_property": ["Our DFT code, r²SCAN+U single point with Bader charges (12 atoms, 256 k-points, spin-polarised): 39 s on 16 vCPUs (AMD EPYC)."]}}